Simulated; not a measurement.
{"material": "P6/mmm LaCu₂(0001) on P-3m1 Zr₅Te₆(11-20)", "family": "joints between two conductors", "design": {"substrate": "Zr5Te6", "film": "LaCu2", "fit": 1}, "method": "One abrupt interface between two stoichiometric slabs in vacuum, at 0 K, with the film strained to the substrate. Indices are on the axes of each space group's standard setting. Each crystal was relaxed beforehand in r²SCAN+rVV10 in VASP. The learned potential PET-MAD ranked its faces and endings, and with D3 chose the arrangement, and but for magnetic metals and some other magnets set the film's thinning and inner displacements and each slab's far face, which DFT holds as they are. r²SCAN+rVV10 in our DFT code (PAW, 480 eV, dipole correction) relaxed up to 6 Å on each side of the interface, and the same atoms of each slab alone, for up to three pairs of endings. The values are those of the pair with the highest work of separation less the cost of its two cuts, which is the potential's less what the bare slabs gain in DFT.", "check_against_measurements": {"summary": "The works were compared with published values for 30 pairs. The 6 pairs of solid elements, whose values rest on estimated surface energies, were 0.27 J/m² off (root mean square), but the 24 of a metal on a carbide, nitride or boride, mostly measured as liquid drops and then raised by 28% (the median by which the solid metals' calculated surface energies exceed their liquids' measured surface tensions), were 1.3 J/m² too high on average, and their differences hardly beat predicting none (1.15 against 1.26 J/m²). The work functions of 41 faces, nearly all of elements, were 0.31 eV off, and 0.11 eV too low on average. Works between other compounds, and the distance, are unchecked. About a fifth of the library was added after this comparison: most of its magnets, ordered alloys and semimetals, every crystal of over 24 atoms, and those with Pr, Nd or a noble gas.", "properties": {"work of separation": {"bar": "missed, with an error in a change of 1.18 J/m², against a bar of 0.45 and 1.44 for predicting no change", "least_change_taken_as_resolved": "1.45 J/m²"}, "contact potential": {"bar": "missed, with an error in a change of 0.41 eV, against a bar of 0.30 and 0.82 for predicting no change", "least_change_taken_as_resolved": "0.45 eV"}}}, "warnings": ["Only those faces of Zr₅Te₆ that have small cells were tried, so it may have one of lower energy.", "Nothing tests whether the two crystals would react, or whether this interface could be grown. Other faces, endings or oxygen contents can give very different values."], "caution": "Some of these results are doubtful; see the notes after them.", "substrate": {"formula": "Zr5Te6", "space_group": "P-3m1", "lattice_lengths_A": [11.77, 11.77, 7.124], "face": "(11-20)", "cells_in_the_ending": 1, "outer_planes_before_relaxing": "Zr₃Te₄, Zr₂Te₂ at 0.4 Å, Zr at 0.8 Å, Zr₃ at 2.1 Å", "bare_work_function_eV": 3.69}, "film": {"formula": "LaCu2", "space_group": "P6/mmm", "lattice_lengths_A": [4.283, 4.283, 3.848], "face": "(0001)", "cells_in_the_ending": 1, "outer_planes_before_relaxing": "Cu₂, La at 1.9 Å", "note": "The lattice lengths are the unstrained crystal's, and the bare levels the strained film's.", "bare_work_function_eV": 4.27}, "fit": "10 cells of LaCu₂(0001) on 1 of Zr₅Te₆(11-20), with [1-100] along [0001], in 145.2 Å² and 156 atoms; the film is strained by −4.0% and −4.8% in the plane and +6.9% along its normal", "values": {"work_of_separation_J_per_m2": 1.92, "shortest_distance_across_A": 2.57, "contact_potential_eV": 0.57}, "standard_errors": {}, "definitions": {"work_of_separation_J_per_m2": "The energy to part the interface into two relaxed slabs, with the film still strained.", "shortest_distance_across_A": "The shortest distance between an atom of the substrate and one of the film.", "contact_potential_eV": "The film's work function less the substrate's, on the bare faces that join."}, "search": ["the learned potential PET-MAD, with D3's dispersion, relaxed 32 placings of 4 pairs of endings, and has a work of separation of 1.97 J/m² for this one", "Zr₅Te₆ ends, before relaxing and in one cell of its face, in Zr₃Te₄, Zr₂Te₂ at 0.4 Å, Zr at 0.8 Å, Zr₃ at 2.1 Å", "LaCu₂ ends, before relaxing and in one cell of its face, in Cu₂, La at 1.9 Å"], "other_endings": ["in the same DFT with LaCu₂ ending in La, Cu₂ at 1.9 Å, which ranks 0.29 J/m² behind: contact potential −0.68 eV and work of separation 1.61 J/m² (its joined cell's furthest atom, of La, moved 0.50 Å)", "in the same DFT with Zr₅Te₆ ending in Zr₃Te₆, Zr₃Te₄ at 1.8 Å, Zr₂Te₂ at 2.0 Å, Zr at 2.4 Å and LaCu₂ ending in La, Cu₂ at 1.9 Å, which ranks 0.33 J/m² behind: contact potential −1.41 eV and work of separation 1.59 J/m² (its joined cell's furthest atom, of Zr, moved 0.46 Å)"], "bonding": "shortest distance across 2.57 Å (Cu–Te, the film's atom first); contacts within 1.17 times their covalent radii and 0.7 Å of both atoms' shortest: Cu–Te 10.3 per nm² at 2.57–2.76 Å, Cu–Zr 22.0 per nm² at 2.62–3.31 Å", "structure": {"cell_A": [[7.124, 0.0, 0.0], [0.0, 20.387, 0.0], [0.0, 0.0, 35.84]], "symbols": "Zr Zr Zr Te Te Te Te Te Te Zr Zr Zr Te Te Te Te Te Te Zr Zr Zr Zr Zr Zr Te Te Te Te Te Te Zr Zr Zr Zr Zr Zr Te Te Te Te Te Te Zr Zr Zr Te Te Te Te Te Te Zr Zr Zr Zr Zr Zr Te Te Te Te Te Te Zr Zr Zr La Cu Cu La Cu Cu La Cu Cu La Cu Cu La Cu Cu La Cu Cu La Cu Cu La Cu Cu La Cu Cu La Cu Cu La Cu Cu La Cu Cu La Cu Cu La Cu Cu La Cu Cu La Cu Cu La Cu Cu La Cu Cu La Cu Cu La Cu Cu La Cu Cu La Cu Cu La Cu Cu La Cu Cu La Cu Cu La Cu Cu La Cu Cu La Cu Cu La Cu Cu La Cu Cu", "substrate_atoms": 66, "positions_from_the_learned_potential_A": [[0.0, 20.39, 7.53], [3.7, 6.74, 7.53], [3.43, 13.66, 7.53], [5.43, 2.26, 6.84], [1.71, 18.13, 6.84], [1.96, 4.54, 6.88], [5.17, 15.84, 6.88], [5.43, 8.99, 6.9], [1.71, 11.4, 6.9], [3.56, 10.17, 8.7], [7.03, 17.3, 8.82], [0.11, 3.09, 8.83], [4.96, 19.29, 8.93], [2.18, 1.1, 8.92], [5.82, 5.69, 8.96], [1.31, 14.7, 8.96], [5.46, 12.48, 8.95], [1.66, 7.9, 8.95], [3.47, 16.67, 9.05], [3.66, 3.72, 9.05], [0.0, 10.19, 9.2], [0.01, 0.01, 10.57], [3.49, 13.81, 10.72], [3.64, 6.59, 10.71], [1.74, 18.09, 10.99], [5.4, 2.31, 11.0], [1.62, 4.53, 11.01], [5.51, 15.87, 11.01], [1.99, 11.25, 11.01], [5.14, 9.14, 11.02], [7.11, 13.26, 11.22], [0.01, 7.13, 11.22], [3.57, 0.01, 11.34], [0.04, 10.22, 12.88], [3.62, 17.02, 12.98], [3.51, 3.22, 12.88], [5.03, 12.3, 12.89], [2.14, 8.08, 12.93], [1.61, 14.9, 12.84], [5.22, 5.65, 12.96], [5.63, 19.19, 12.96], [1.43, 1.24, 12.91], [3.51, 0.03, 14.54], [0.07, 6.95, 14.51], [7.07, 13.31, 14.65], [5.49, 9.22, 15.09], [1.95, 11.27, 14.98], [5.54, 15.95, 14.92], [1.91, 4.64, 14.97], [5.33, 2.33, 14.98], [1.63, 18.08, 14.84], [3.66, 6.95, 15.31], [3.51, 13.97, 14.71], [0.02, 0.14, 15.28], [0.09, 10.73, 17.2], [3.13, 4.59, 17.64], [3.48, 16.85, 16.86], [1.43, 8.01, 16.83], [5.02, 12.58, 16.77], [1.59, 14.58, 16.76], [5.8, 5.57, 16.73], [2.15, 1.47, 16.76], [5.11, 19.26, 16.8], [6.68, 2.76, 17.55], [0.02, 17.06, 17.18], [3.64, 9.81, 17.23], [6.84, 19.39, 29.0], [2.09, 19.4, 27.2], [0.9, 1.05, 27.21], [6.83, 19.4, 25.1], [2.08, 19.39, 23.18], [0.87, 1.05, 23.21], [6.8, 19.51, 21.33], [1.78, 19.24, 17.16], [0.95, 0.33, 18.91], [6.84, 3.08, 29.0], [2.09, 3.09, 27.2], [0.9, 5.13, 27.21], [6.83, 3.09, 25.1], [2.04, 3.09, 23.12], [0.84, 5.13, 23.04], [6.73, 2.88, 21.06], [1.92, 2.65, 19.12], [0.81, 4.83, 19.03], [3.27, 1.04, 29.0], [5.65, 1.05, 27.2], [4.46, 3.09, 27.21], [3.27, 1.05, 25.1], [5.6, 1.07, 23.22], [4.4, 3.08, 23.11], [3.21, 0.92, 21.15], [5.54, 0.43, 18.94], [4.42, 2.61, 19.04], [6.84, 7.16, 29.0], [2.09, 7.16, 27.2], [0.9, 9.2, 27.21], [6.83, 7.16, 25.1], [2.07, 7.15, 23.04], [0.93, 9.2, 23.0], [6.76, 7.06, 20.86], [2.17, 6.88, 19.03], [1.04, 9.1, 19.19], [3.27, 5.12, 29.0], [5.65, 5.13, 27.2], [4.46, 7.17, 27.21], [3.27, 5.12, 25.1], [5.62, 5.12, 23.03], [4.45, 7.16, 23.06], [3.15, 4.98, 21.09], [5.47, 4.84, 19.2], [4.5, 7.15, 18.49], [6.84, 11.24, 29.0], [2.09, 11.24, 27.2], [0.9, 13.28, 27.21], [6.83, 11.24, 25.1], [2.13, 11.25, 23.02], [0.92, 13.3, 23.05], [6.95, 11.29, 21.02], [2.17, 11.27, 18.99], [1.0, 13.38, 18.99], [3.27, 9.2, 29.0], [5.65, 9.2, 27.2], [4.46, 11.24, 27.21], [3.27, 9.2, 25.1], [5.68, 9.19, 23.04], [4.49, 11.26, 23.02], [3.4, 9.17, 20.97], [5.72, 9.23, 18.93], [4.63, 11.42, 19.16], [6.84, 15.32, 29.0], [2.09, 15.32, 27.2], [0.9, 17.36, 27.21], [6.83, 15.32, 25.1], [2.11, 15.32, 23.09], [0.91, 17.35, 23.15], [6.89, 15.6, 20.97], [2.1, 15.75, 19.04], [1.22, 18.16, 19.24], [3.27, 13.28, 29.0], [5.65, 13.28, 27.2], [4.46, 15.32, 27.21], [3.27, 13.28, 25.1], [5.69, 13.3, 23.03], [4.48, 15.31, 23.07], [3.3, 13.43, 20.93], [5.74, 13.6, 19.08], [4.66, 15.75, 19.0], [3.27, 17.35, 29.0], [5.65, 17.36, 27.2], [4.46, 19.4, 27.21], [3.27, 17.36, 25.1], [5.66, 17.35, 23.17], [4.44, 19.39, 23.2], [3.33, 17.36, 21.13], [5.58, 18.1, 19.15], [3.42, 19.37, 18.95]], "relaxed_positions_A": [[0.0, 20.39, 7.53], [3.7, 6.74, 7.53], [3.43, 13.66, 7.53], [5.43, 2.26, 6.84], [1.71, 18.13, 6.84], [1.96, 4.54, 6.88], [5.17, 15.84, 6.88], [5.43, 8.99, 6.9], [1.71, 11.4, 6.9], [3.56, 10.17, 8.7], [7.03, 17.3, 8.82], [0.11, 3.09, 8.83], [4.96, 19.29, 8.93], [2.18, 1.1, 8.92], [5.82, 5.69, 8.96], [1.31, 14.7, 8.96], [5.46, 12.48, 8.95], [1.66, 7.9, 8.95], [3.47, 16.67, 9.05], [3.66, 3.72, 9.05], [0.0, 10.19, 9.2], [0.01, 0.01, 10.57], [3.49, 13.81, 10.72], [3.64, 6.59, 10.71], [1.74, 18.09, 10.99], [5.4, 2.31, 11.0], [1.62, 4.53, 11.01], [5.51, 15.87, 11.01], [1.99, 11.25, 11.01], [5.14, 9.14, 11.02], [7.11, 13.26, 11.22], [0.01, 7.13, 11.22], [3.57, 0.01, 11.34], [0.02, 10.21, 12.85], [3.6, 17.02, 13.0], [3.54, 3.26, 12.87], [5.03, 12.31, 12.89], [2.14, 8.06, 12.94], [1.64, 14.86, 12.85], [5.25, 5.67, 12.96], [5.63, 19.21, 12.97], [1.45, 1.23, 12.94], [3.52, -0.0, 14.55], [0.04, 7.01, 14.52], [7.09, 13.28, 14.64], [5.41, 9.21, 15.05], [1.93, 11.25, 15.0], [5.56, 15.91, 14.88], [1.86, 4.63, 14.96], [5.32, 2.29, 14.98], [1.61, 18.07, 14.82], [3.66, 6.9, 15.36], [3.48, 13.96, 14.77], [0.02, 0.11, 15.36], [0.03, 10.59, 17.18], [3.1, 4.52, 17.64], [3.48, 16.82, 16.75], [1.44, 7.99, 16.84], [5.06, 12.55, 16.77], [1.56, 14.59, 16.79], [5.79, 5.56, 16.74], [2.16, 1.47, 16.81], [5.09, 19.21, 16.78], [6.7, 2.81, 17.53], [-0.02, 17.03, 17.2], [3.63, 9.82, 17.29], [6.85, 19.4, 29.11], [2.1, 19.4, 27.31], [0.91, 1.06, 27.32], [6.84, 19.4, 25.21], [2.09, 19.4, 23.26], [0.89, 1.07, 23.28], [6.84, 19.54, 21.36], [1.83, 19.24, 17.16], [1.02, 0.31, 18.94], [6.85, 3.09, 29.11], [2.1, 3.1, 27.31], [0.91, 5.13, 27.32], [6.84, 3.09, 25.21], [2.04, 3.1, 23.2], [0.87, 5.14, 23.15], [6.75, 2.95, 21.11], [1.89, 2.65, 19.18], [0.8, 4.86, 19.04], [3.29, 1.05, 29.11], [5.67, 1.06, 27.31], [4.47, 3.1, 27.32], [3.28, 1.06, 25.21], [5.62, 1.08, 23.27], [4.42, 3.1, 23.2], [3.24, 0.94, 21.2], [5.59, 0.47, 18.87], [4.44, 2.64, 19.08], [6.85, 7.17, 29.11], [2.1, 7.17, 27.31], [0.91, 9.21, 27.32], [6.84, 7.17, 25.21], [2.08, 7.17, 23.13], [0.95, 9.23, 23.09], [6.85, 7.1, 20.97], [2.22, 6.86, 19.03], [1.09, 9.11, 19.19], [3.29, 5.13, 29.11], [5.67, 5.13, 27.31], [4.47, 7.17, 27.32], [3.28, 5.13, 25.21], [5.63, 5.12, 23.14], [4.47, 7.17, 23.15], [3.19, 5.02, 21.14], [5.46, 4.9, 19.2], [4.52, 7.18, 18.43], [6.85, 11.25, 29.11], [2.1, 11.25, 27.31], [0.91, 13.29, 27.32], [6.84, 11.25, 25.21], [2.14, 11.27, 23.13], [0.95, 13.32, 23.15], [7.01, 11.35, 21.04], [2.15, 11.34, 18.97], [1.06, 13.5, 19.08], [3.29, 9.21, 29.11], [5.67, 9.21, 27.31], [4.47, 11.25, 27.32], [3.28, 9.21, 25.21], [5.69, 9.21, 23.11], [4.53, 11.27, 23.11], [3.44, 9.22, 21.03], [5.73, 9.22, 18.98], [4.65, 11.42, 19.19], [6.85, 15.32, 29.11], [2.1, 15.33, 27.31], [0.91, 17.37, 27.32], [6.84, 15.33, 25.21], [2.13, 15.34, 23.18], [0.93, 17.36, 23.22], [6.9, 15.61, 21.0], [2.2, 15.84, 19.03], [1.22, 18.18, 19.2], [3.29, 13.28, 29.11], [5.67, 13.29, 27.31], [4.47, 15.33, 27.32], [3.28, 13.29, 25.21], [5.71, 13.31, 23.13], [4.52, 15.33, 23.17], [3.38, 13.45, 21.04], [5.76, 13.62, 19.05], [4.75, 15.82, 18.9], [3.29, 17.36, 29.11], [5.67, 17.37, 27.31], [4.47, 19.4, 27.32], [3.28, 17.36, 25.21], [5.67, 17.38, 23.23], [4.46, 19.4, 23.28], [3.33, 17.4, 21.19], [5.63, 18.15, 19.18], [3.45, 19.37, 19.0]], "largest_force_eV_per_A": 0.043}, "notes_on_the_results": {"warnings": ["The joined cell has rearranged, moving an atom of Zr in Zr₅Te₆ by 1.3 Å and an atom of Cu in LaCu₂ by 2.0 Å, and another search could end elsewhere.", "Alone, the slab of LaCu₂ has rearranged, moving an atom of Cu by 2.5 Å. Its bare levels are that slab's, and the work is measured against it."]}, "run_times": ["structure search with the learned potential PET-MAD and D3 (156 atoms): 399 s on 16 vCPUs (AMD EPYC).", "r²SCAN+rVV10 relaxation of a slab in our DFT code, 3 runs (90 to 156 atoms): 859 to 6,719 s each on 16 vCPUs (AMD EPYC, Intel Xeon).", "r²SCAN+rVV10 single point of a slab in our DFT code (156 atoms): 1,699 s on 60 vCPUs (AMD EPYC).", "r²SCAN+rVV10 relaxation of a slab in our DFT code, 4 runs (66 to 156 atoms): 93 to 1,101 s each on 16 vCPUs (AMD EPYC, Intel Xeon).", "r²SCAN+rVV10 single point of a slab in our DFT code, 2 runs (66 atoms): 134 to 195 s each on 16 vCPUs (AMD EPYC, Intel Xeon).", "r²SCAN+rVV10 single point of a slab in our DFT code, 2 runs (90 atoms): 771 to 1,428 s each on 16 vCPUs (AMD EPYC).", "r²SCAN+rVV10 single point of a slab in our DFT code, 2 runs (156 atoms): 292 to 529 s each on 60 vCPUs (AMD EPYC, Intel Xeon)."]}